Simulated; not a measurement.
{"formula": "SrAl2", "space_group": "Imma", "property": "surface energy and work function", "of": {"face": "(0 1 1)", "termination": "Sr, with Al at 0.17 Å beneath it as cut"}, "method": {"name": "r²SCAN on a slab", "program": "our DFT code", "known_error": "In our r²SCAN tests, work functions were 0.2 eV too low on average and up to 0.7 (37 faces of 16 crystals), and five elements' mean surface energies within 21% of measurement; compounds' are untested."}, "notes": ["The surface stress is rough: in our test on one face of a metal, it went from 0.8 to 1.9 N/m with the mesh and the thickness.", "The cut breaks 22.3 Sr–Al (3.41 to 3.60 Å), 7.4 Sr–Sr (3.96 Å) and 3.7 Al–Al (2.77 Å) bonds per nm², for the two new faces together.", "The slab is bare and stoichiometric. A learned potential (PET-OMat) chose its cut and starting positions, from which r²SCAN relaxed it. A reconstruction may have been missed, and no other thickness was tried."], "caution": "The crystal's structure or ground state is in some doubt; see the notes after the results.", "structure": {"cell": {"a": 4.805, "b": 7.934, "c": 7.906}, "sites": [["Sr", "4e", 0, 0.25, 0.0509], ["Al", "8h", 0, 0.0691, 0.6609]], "relaxed_in": "r²SCAN", "starting_structure": "a calculated one from the Materials Project", "slab": {"atoms": 18, "thickness_A": 16.8, "surface_cell": {"a": 4.8, "b": 6.09, "gamma": 66.8}}}, "values": {"surface_energy_J_per_m2": 0.65, "work_function_eV": 2.73, "tensile_surface_stress_averaged_over_directions_N_per_m": 0.9, "outer_atoms_move_out_from_slab_middle_A": {"Sr": 0.1}}, "ground_state": {"method": "r²SCAN", "program": "our DFT code", "energy_above_hull_meV_per_atom": 0, "magnetic_order": "none"}, "notes_on_the_results": {"notes": ["The remaining notes are on the crystal's structure and ground state.", "Only estimates put some other structures of this formula higher, so one may still be lower. They rest partly on a stored DFT result in VASP's r²SCAN, shifted by a fit to the scale of our DFT code's r²SCAN, and partly on a structure that a learned potential relaxed, and DFT didn't."]}, "run_times": {"this_property": ["The learned potential PET-OMat, first guess at the structure, which DFT may not use (6 atoms): 7 s on 4 vCPUs (Intel Xeon).", "The learned potential PET-OMat, screening and relaxations of candidate slabs, 3 runs (at most 112 atoms): from 37 s (1 face) to 86 s (12 faces) on 16 vCPUs, summing to 3.0 min.", "Our DFT code, r²SCAN relaxation in a fixed cell, 3 runs (cell with vacuum): from 13 s (18 atoms, 64 k-points, 4 steps) to 25 s (24 atoms, 36 k-points, 5 steps) on 16 vCPUs (AMD EPYC), summing to 55 s.", "Our DFT code, r²SCAN single point, 6 runs: from 7 s (6 atoms, 12×12×12 k-mesh) to 23 s (24 atoms, 81 k-points, cell with vacuum) on 16 vCPUs (AMD EPYC), summing to 77 s.", "Together these used 84 vCPU-minutes.", "These runs were for 3 cuts of its faces together."]}}